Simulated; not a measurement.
{"formula": "C5H9CdClN2S3", "space_group": "P-1", "property": "effective masses", "method": {"name": "r²SCAN+rVV10 without spin–orbit coupling or phonons, as the bare bands' conductivity masses, averaged over each edge's carriers at 300 K", "program": "The DFT code and BoltzTraP2 26.3.1"}, "notes": ["A carrier's mass is the harmonic mean over directions.", "The distance to the next band is the least at one k-point, among the states within 0.1 eV of the edge.", "A density-of-states mass gives the effective density of states at 300 K, and can lie under the conductivity mass where a band isn't parabolic.", "The remaining notes are on the crystal's structure and ground state.", "The gap in r²SCAN+rVV10 is typically 20 to 30% too narrow, by our tests."], "caution": "Some of these results are doubtful; see the notes after them.", "structure": {"cell": {"a": 7.897, "b": 8.653, "c": 8.982, "alpha": 107.05, "beta": 106.66, "gamma": 95.46}, "sites": [["N", "2i", 0.0865, 0.4947, 0.3494], ["N", "2i", 0.301, 0.8607, 0.3948], ["H", "2i", 0.0351, 0.7001, 0.0993], ["H", "2i", 0.0066, 0.2213, 0.5969], ["H", "2i", 0.0672, 0.1268, 0.9191], ["H", "2i", 0.1215, 0.062, 0.6414], ["H", "2i", 0.1521, 0.3244, 0.0806], ["H", "2i", 0.2237, 0.2134, 0.5746], ["H", "2i", 0.3792, 0.1011, 0.9008], ["H", "2i", 0.5017, 0.2989, 0.0459], ["H", "2i", 0.5108, 0.2378, 0.8404], ["Cd", "2i", 0.3543, 0.6693, 0.522], ["C", "2i", 0.0253, 0.6223, 0.6885], ["C", "2i", 0.0902, 0.2602, 0.9484], ["C", "2i", 0.1366, 0.1891, 0.6431], ["C", "2i", 0.3179, 0.9674, 0.3412], ["C", "2i", 0.4278, 0.2289, 0.9169], ["S", "2i", 0.1835, 0.7846, 0.7473], ["S", "2i", 0.2406, 0.323, 0.8517], ["S", "2i", 0.3327, 0.1139, 0.263], ["Cl", "2i", 0.4953, 0.4811, 0.6899]], "relaxed_in": "r²SCAN+rVV10", "starting_structure": "a measured one from the Crystallography Open Database"}, "values": {"electron_mass_mₑ": 4.3, "electron_masses_by_direction_mₑ": {"at 18° from [110]": 2.2, "at 14° from [101]": 6.9, "at 10° from [1−1−1]": 11}, "electron_mass_within_layers_mₑ": 3.5, "electron_density_of_states_mass_mₑ": 5.3, "effective_density_of_conduction_states_at_300_K_per_cm3": 3e+20, "conduction_bottom_at": "Γ", "distance_to_the_next_conduction_band_eV": 0.26, "hole_mass_mₑ": 6.5, "hole_masses_by_direction_mₑ": {"at 9° from the normal to the bc plane": 3.6, "at 11° from the normal to the ab plane": 8.2, "at 4° from b": 16}, "hole_mass_within_layers_mₑ": 6.0, "hole_density_of_states_mass_mₑ": 5.8, "effective_density_of_valence_states_at_300_K_per_cm3": 3.5e+20, "valence_top_at": "Γ", "distance_to_the_next_valence_band_eV": 0.03}, "ground_state": {"method": "r²SCAN+rVV10", "program": "dft", "energy_above_hull_meV_per_atom": 226, "magnetic_order": "none"}, "notes_on_the_results": {"notes": ["The remaining notes are on the crystal's structure and ground state.", "Its volume ends 6% smaller than in the measured structure from which it began. The calculation leaves out thermal and zero-point expansion."], "on_the_method": {"known_error": "We have no test on bands as narrow as its electrons' and holes', whose masses depend strongly on the functional, and whose real carriers often hop as small polarons."}}, "run_times": {"this_property": ["r²SCAN+rVV10 single point with band energies, 6 runs (42 atoms, 3×3×3 k-mesh): from 12 s (bands at 1 k-point) to 41 s (bands at 320 k-points) on 16 vCPUs (AMD EPYC), summing to 3.1 min.", "BoltzTraP2, band interpolation and Boltzmann transport (42 atoms, 8 bands, 585 irreducible k-points): 6 s on 4 vCPUs (AMD EPYC).", "Together these used 50 vCPU-minutes."]}}